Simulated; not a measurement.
{"step": "SiCl2I* → SiCl2* + I*", "face": "C54-TiSi₂(131)", "about": "Part of a network of reactions for the thermal atomic layer deposition of TiSi2 on itself. The slab was cut from the crystal at rev-vdW-DF2's lattice (a = 4.805, b = 8.267, c = 8.541 Å), and is 7.5 Å thick, with its lowest 50% of atoms held and Si and Ti outermost. In rev-vdW-DF2 its surface energy is 10% above that of the lowest face that was tried, (111), at chemical potentials midway between those of the film's equilibria with its two neighbouring solids. In rev-vdW-DF2's tests of this slab with Cl, CO and an adatom, a finer k-mesh than the energies' moved an energy of adsorption by up to 0.01 eV (0.8%), a wider cell (where the site was the same) by 0.008 eV (0.5%), and more held layers by 0.01 eV (0.7%), where the percentages are of those energies' mean size. By rev-vdW-DF2's static energies this ending would take up more Si even at the film's Si-poor limit, so a lone fragment here binds to a face that would probably be partly covered. The film is taken to be this form of the crystal, though it may grow in another, or be amorphous.", "method": "Plane-wave PAW DFT in our DFT code. rev-vdW-DF2 made the structures and vibrations, from starts that learned potentials proposed, and r²SCAN+rVV10, optB88-vdW and RPBE are single points on those structures. optB88-vdW is close kin to rev-vdW-DF2, so their agreement shows little, and RPBE has no dispersion, so it binds large fragments too weakly. A star marks what is adsorbed. Each fragment is alone in its cell on a clean face, where a film that grows is crowded and rough. Energies are electronic, with no zero-point energy unless they say so. The slab is Ti24Si48, with its lowest 36 atoms held, in a cell of 1.11 nm² by 25 Å, with a dipole correction. Its k-mesh is 2×2 shifted for structures and 3×3 shifted for energies, which are extrapolated from a Gaussian smearing of 0.2 eV. Each energy had a search for lower electronic states. rev-vdW-DF2's also tested for a magnet, and the other methods have spin only where it found one. Wavenumbers are with the slab held still, so by the reduced mass the stretch of a bond to one of its atoms is too low, by up to about half where that atom is much the lighter. Reactants and products are each at their lowest found, and apart, from runs that aren't among those timed here. Atoms count as bonded within 1.22 times the sum of their covalent radii plus 0.1 Å, and hollows of different stacking aren't told apart.", "search": "The learned potential PET-MAD began 18 scans and 40 guesses with the bonds half made, and refined the lowest, which it also tried at 24 other places. Another learned potential climbed from 32 copies of the lowest tops. DFT tried 3 of the lowest paths, and a lower one may exist. Moves between sites and conformers are taken to be faster than the step. One calculator jumped between all these structures, which is the likely cause of any warning on its trajectory's energy.", "known_errors": ["Against 15 barriers of small molecules on Ru, Rh, Ir and NiAl, derived from measurements (three are those of functionals that match molecular beams, one of them RPBE), the mean absolute error was 0.41 eV (46% of the mean size) in rev-vdW-DF2, 0.50 (55%) in r²SCAN+rVV10, 0.35 (39%) in optB88-vdW and 0.16 (18%) in RPBE. On average rev-vdW-DF2 put the 7 from the gas 0.56 eV (77%) too low, the 5 splittings on the surface 0.29 eV (31%) too low and the 3 recombinations 0.28 eV (22%) too high. In rev-vdW-DF2, 29 differences between them of over 0.2 eV (0.87 on average) were 58% off, and 86% had the right sign. So rev-vdW-DF2 missed our pass mark (0.2 eV and 25%, with differences under 50% off and 85% right in sign). RPBE met it. Trends between faces are barely tested. No measured case had a halogen, a precursor or a large ligand, or was on Mo or a silicide.", "A random 162 steps were searched again on PET-MAD alone, about three times as hard and from another seed. In rev-vdW-DF2 its top was over 0.1 eV lower (about 14% of a typical barrier) in 24, and that much higher in 11. Only 10 of the lower ones were converged saddles that lead to the products, and those were at most 0.5 eV lower.", "As a test of the program alone, VASP made r²SCAN+rVV10 single points on the same structures for 1099 steps of smaller fragments without spin. Its barriers differed from our DFT code's by a mean 0.004 eV (0.6% of their mean size), and by at most 0.03."], "outcome": "The top is a saddle that was converged on DFT's forces, with a negative curvature along its mode. DFT relaxations from its two sides gave the structures before and after it. Those could stop at 0.05 eV/Å, so either may be a shelf and no true minimum.", "top_above_the_reactants_eV": {"r²SCAN+rVV10": 0.59, "optB88-vdW": 0.47, "RPBE": 0.47}, "reaction_energy_eV": {"rev-vdW-DF2": -0.96, "r²SCAN+rVV10": -1.18, "optB88-vdW": -0.95, "RPBE": -0.97, "range": "0.23 eV, 23% of their mean size (0.23 eV without RPBE)", "signs": "agree"}, "rates": {"about": "By transition-state theory, at kT/h over the highest in free energy of the top and the two sides, with no tunnelling, diffusion or count of equivalent paths. Where two fragments meet, a constant is per site, and is to be multiplied by both coverages. The adsorbate's atoms vibrate harmonically on a rigid slab, with imaginary modes and those under 50 cm⁻¹ raised to that, which understates the entropy of what is loosely bound.", "°C": [200, 300, 400], "forward": {"rev-vdW-DF2_zero_point_change_to_the_top_eV": -0.01, "rev-vdW-DF2_prefactor_over_the_top_at_300_°C_per_s": "3.5e+12", "log10_rate_constant_per_s": {"rev-vdW-DF2": [6.9, 7.9, 8.6], "r²SCAN+rVV10": [6.4, 7.5, 8.2], "optB88-vdW": [7.7, 8.5, 9.1], "RPBE": [7.6, 8.4, 9.1], "range": [1.3, 1.0, 0.9], "range_without_RPBE": [1.3, 1.0, 0.9]}}, "backward": {"rev-vdW-DF2_zero_point_change_to_the_top_eV": -0.01, "rev-vdW-DF2_prefactor_over_the_top_at_300_°C_per_s": "7.8e+12", "log10_rate_constant_per_s": {"rev-vdW-DF2": [-2.9, -0.1, 1.8], "r²SCAN+rVV10": [-5.8, -2.5, -0.2], "optB88-vdW": [-2.1, 0.5, 2.4], "RPBE": [-2.4, 0.3, 2.2], "range": [3.7, 3.0, 2.6], "range_without_RPBE": [3.7, 3.0, 2.6]}}}, "in_rev-vdW-DF2": {"apart": {"SiCl2I*": "Si to 2 Ti; Cl to 1 Ti; I to 1 Ti", "SiCl2*": "Cl to 1 Ti (×2); Si to 3 Si and 2 Ti", "I*": "I to 1 Ti"}, "along_the_path": {"before": {"eV_against_the_top_on_the_structures_mesh": -0.06, "parting_Si2–I4_Å": 2.65, "bonded": "Cl to 1 Ti; Si to 1 Si; I to 1 Ti"}, "top": {"eV_against_the_top_on_the_structures_mesh": 0.0, "parting_Si2–I4_Å": 2.97, "bonded": "Cl to 1 Ti; Si to 1 Si; I to 1 Ti"}, "after": {"eV_against_the_top_on_the_structures_mesh": -0.41, "parting_Si2–I4_Å": 4.01, "bonded": "Cl to 1 Ti (×2); Si to 1 Si; I to 1 Ti"}}, "at_the_top": {"bonds_to_the_slab_Å": {"Cl1–Ti(s)": [2.43], "Si2–Si(s)": [2.44], "I4–Ti(s)": [2.72]}, "own_bonds_Å": {"Cl1–Si2": 2.31, "Si2–Cl3": 2.11, "Si2–I4": 2.97}, "bader_charge_e": -0.64, "bader_charges_e": {"Cl1": -0.67, "Si2": 1.14, "Cl3": -0.71, "I4": -0.39}, "work_function_eV": {"clean": 4.38, "with_it": 4.85}, "d_band_centre_of_the_bonded_atoms_when_clean_eV": 0.95, "largest_move_of_a_slab_atom_Å": 0.12, "wavenumbers_cm-1": "47i 34 35 45 76 92 105 146 195 239 288 461", "structure_Å": "Cl1 0.00 0.00 2.40; Si2 -2.26 0.43 2.20; Cl3 -2.42 1.90 3.69; I4 -2.94 -2.43 2.65; Ti(s) 0.46 0.09 0.01; Si(s) -2.10 1.15 -0.12; Ti(s) -3.17 -3.14 0.04"}}, "run_times": ["a search for a fragment's poses with the learned potential PET-MAD (76 atoms): 333 s on 16 vCPUs (Intel Xeon).", "a search for a step's saddles with the learned potential PET-MAD (76 atoms): 515 s on 16 vCPUs (AMD EPYC).", "rev-vdW-DF2 search for a saddle and its ends in our DFT code, with the learned potential PET-MAD choosing the steps, 2 runs (76 atoms): 417 to 1,352 s each on 16 vCPUs (Intel Xeon).", "rev-vdW-DF2 relaxation of a slab in our DFT code (72 atoms): 31 s on 16 vCPUs (AMD EPYC).", "rev-vdW-DF2 single point on a slab in our DFT code, with a search for lower electronic states, 3 runs (72 to 76 atoms): 14 to 344 s each on 16 vCPUs (AMD EPYC, Intel Xeon).", "r²SCAN+rVV10 single point on a slab in our DFT code, with a search for lower electronic states, 2 runs (72 to 76 atoms): 104 to 118 s each on 16 vCPUs (AMD EPYC).", "optB88-vdW single point on a slab in our DFT code, with a search for lower electronic states, 2 runs (72 to 76 atoms): 31 to 105 s each on 16 vCPUs (AMD EPYC, Intel Xeon).", "RPBE single point on a slab in our DFT code, with a search for lower electronic states, 2 runs (72 to 76 atoms): 40 to 46 s each on 16 vCPUs (Intel Xeon).", "searches for saddles and their ends with a learned potential, and not DFT (76 atoms): 26 s on one shared H100.", "rev-vdW-DF2 force constants of an adsorbate by finite differences in our DFT code (76 atoms): 202 s on 16 vCPUs (AMD EPYC)."]}